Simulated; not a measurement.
{"formula": "Pb4MnSb6S14", "space_group": "P2_1/c", "property": "relaxed structure and formation energy", "method": {"name": "r²SCAN", "program": "dft", "known_error": "On compounds other than oxides and halides in our tests, it missed measured formation enthalpies by 0.06 eV per atom and volumes by 1.6% on average. Its competing phases and elements may have used any of our builds. Put on one zero, their energies agreed within 0.13 meV per atom in nine of ten, but about one magnetic run in fifty ended in another state."}, "notes": ["The values with spin–orbit coupling rest on a further run, with no atom moved and the spins started along c. All the others leave it out. In our tests on four compounds of Pb, formation energies lay 0.12 eV per atom below measured enthalpies on average without the coupling, and 0.03 below with it.", "The hull is built from a list of measured and predicted phases of these elements, in the same method. Most of those were relaxed by a learned potential and then loosely by DFT, which in a few left the potential's cell as it was.", "In our tests the cohesive energies of 22 transition metals missed by 0.4 eV per atom on average, and a compound carries its elements' errors in proportion.", "Without spin–orbit coupling, which lowers free atoms of Tl, Pb, Bi and Po, the cohesive energy is too high.", "A label such as Pb1 counts that element's sites, in the structure's order.", "Our list of phases has no other structure of this formula, so none was compared.", "Its gap is called direct or indirect in the zone of the magnetic cell, which is twice as large as the crystal's primitive cell and folds its bands.", "r²SCAN can choose the wrong magnetic order, or give one to a crystal that really has none."], "caution": "Some of these results are doubtful; see the notes after them.", "values": {"formation_energy_eV_per_atom": -0.496, "energy_above_hull_meV_per_atom": 3, "cohesive_energy_eV_per_atom": 3.34, "band_gap_eV": 1.15, "gap_is_direct": false, "least_direct_gap_eV": 1.2, "density_g_per_cm3": 5.42, "volume_Å3_per_atom": 25.28, "magnetic_order": "antiferromagnetic", "kind_of_order_is_decided_in_this_method": true, "net_moment_μB_per_formula_unit": 0.0, "formation_energy_with_spin_orbit_eV_per_atom": -0.45, "band_gap_with_spin_orbit_eV": 1.09, "dimensions_of_bonding": 3, "is_polar": false, "nearest_neighbours_Å": {"Mn–S": 2.44, "Sb–S": 2.45, "Pb–S": 2.88}, "neighbours": {"Pb1 and Pb2": "7 S at 2.88 to 3.43 Å [more S from 3.66 Å]", "Mn": "6 S (2 at 2.44, 2 at 2.66 and 2 at 2.76 Å) [MnS₆ octahedron, uneven bonds, angles 82 to 98°]", "Sb1": "5 S (2 at 2.45 to 2.46, 2 at 2.83 to 2.85 and 1 at 3.25 Å, the nearest two 94° apart) [1 more S at 3.78 Å]", "Sb2 and Sb3": "5 S (3 at 2.46 to 2.65 and 2 at 2.97 to 3.18 Å) [more S from 3.39 Å]", "S1": "1 Mn at 2.44 Å, 2 Sb at 2.48 and 2.97 Å and 1 Pb at 2.98 Å", "S2": "4 Sb (2 at 2.56 to 2.65 and 2 at 3.12 to 3.18 Å, the nearest two 100° apart) and 1 Pb at 3.06 Å", "S3": "4 Sb (1 at 2.52 and 3 at 2.83 to 3.25 Å) and 1 Pb at 2.97 Å", "S4": "2 Sb at 2.46 and 2.85 Å and 2 Pb at 3.08 and 3.43 Å", "S5": "1 Sb at 2.45 Å and 3 Pb (2 at 2.88 and 1 at 3.27 Å)", "S6": "1 Sb at 2.46 Å and 4 Pb at 2.94 to 3.14 Å", "S7": "1 Sb at 2.47 Å, 2 Mn at 2.66 and 2.76 Å and 2 Pb at 3.08 and 3.09 Å"}, "shortest_distances_of_other_pairs_Å": {"Mn–Sb": 3.59, "Sb–Sb": 3.86, "Pb–Mn": 4.0}, "lowest_mixture_of_other_formulas": [{"formula": "Pb5Sb8S17", "space_group": "C2/c", "share_of_atoms": 0.825, "formation_energy_eV_per_atom": -0.441, "structure_is_from": "the Materials Project"}, {"formula": "Pb9Sb8S21", "space_group": "C2/c", "share_of_atoms": 0.095, "formation_energy_eV_per_atom": -0.49, "structure_is_from": "the Materials Project"}, {"formula": "MnS", "space_group": "F-43m", "share_of_atoms": 0.08, "formation_energy_eV_per_atom": -1.12, "structure_is_from": "the Materials Project"}], "energy_above_that_mixture_meV_per_atom": 3}, "measured": ["Measured at an unlisted temperature: a = 4.022 Å, b = 19.178 Å, c = 15.837 Å and β = 91.89° (Léone et al., Solid State Sciences, 2003; COD 9012801). The relaxed volume is 3.5% larger. In the measured cell, the relaxed fractional coordinates put every atom within 0.22 Å of its measured place.", "Measured: density 5.612 g/cm³ (monoclinic, calculated from X-ray cell).", "Measured: volume 24.42 Å³/atom (diffraction)."], "structure": {"cell": {"a": 4.1, "b": 19.448, "c": 15.865, "beta": 92.52}, "sites": [["Pb", "4e", 0.0498, 0.1409, 0.1836], ["Pb", "4e", 0.0852, 0.2459, 0.4217], ["Mn", "2a", 0, 0, 0], ["Sb", "4e", 0.3336, 0.6614, 0.877], ["Sb", "4e", 0.3472, 0.5555, 0.1044], ["Sb", "4e", 0.3868, 0.0577, 0.8143], ["S", "4e", 0.016, 0.6028, 0.5879], ["S", "4e", 0.0388, 0.0085, 0.2871], ["S", "4e", 0.0699, 0.1067, 0.4992], ["S", "4e", 0.1218, 0.2033, 0.7156], ["S", "4e", 0.3926, 0.7297, 0.4542], ["S", "4e", 0.4257, 0.6625, 0.1856], ["S", "4e", 0.4665, 0.5455, 0.4032]], "relaxed_in": "r²SCAN", "before_relaxation": {"source": "a measured one from the Crystallography Open Database", "space_group": "P2_1/c", "cell": {"a": 4.022, "b": 19.178, "c": 15.837, "beta": 91.89}, "sites": [["Pb", "4e", 0.0399, 0.1408, 0.1861], ["Pb", "4e", 0.0647, 0.2395, 0.4267], ["Mn", "2a", 0, 0, 0], ["Sb", "4e", 0.3759, 0.6592, 0.8695], ["Sb", "4e", 0.3816, 0.5484, 0.1033], ["Sb", "4e", 0.4096, 0.0633, 0.8187], ["S", "4e", 0.012, 0.6072, 0.5836], ["S", "4e", 0.032, 0.0031, 0.286], ["S", "4e", 0.051, 0.1014, 0.5036], ["S", "4e", 0.088, 0.2034, 0.725], ["S", "4e", 0.42, 0.7305, 0.4499], ["S", "4e", 0.443, 0.6596, 0.1817], ["S", "4e", 0.474, 0.5453, 0.4006]]}}, "notes_on_the_results": {"notes": ["DFT reaches this structure both by itself and after a learned potential has taken the relaxation's first steps. No distortion of lower symmetry was looked for, except any that an order of spins or orbitals brings, so the crystal may be unstable against one.", "Through its 7 S, Pb1 shares a face with 1 Pb, edges with 2 Pb, 1 Mn and 5 Sb, and corners with 4 Pb, 2 Mn and 1 Sb. Through its 7 S, Pb2 shares a face with 1 Pb, edges with 2 Pb and 4 Sb, and corners with 4 Pb, 1 Mn and 4 Sb. Through its 6 S, Mn shares edges with 2 Pb, 2 Mn and 4 Sb, and corners with 6 Pb. Through its 5 S, Sb1 shares edges with 3 Pb and 3 Sb, and corners with 3 Pb and 2 Sb (Sb–S–Sb 166 to 174°). Through its 5 S, Sb2 shares edges with 4 Pb and 4 Sb, and corners with 4 Sb (Sb–S–Sb 166 to 174°). Through its 5 S, Sb3 shares edges with 2 Pb, 2 Mn and 3 Sb, and corners with 2 Pb and 2 Sb (Sb–S–Sb 166 to 168°).", "The formation energy is relative to fcc Pb, antiferromagnetic δ-Mn (lower in r²SCAN than its usual form), rhombohedral Sb and orthorhombic S₈.", "The MnS in the mixture lies 45 meV per atom below its usual form, which is in space group Fm-3m (COD 9008675).", "The relaxed crystal is itself among the listed phases, one from the Materials Project, and the Materials Project or the COD lists a sample in its space group.", "Without a U, the gap in r²SCAN of a compound with moments on an open d shell can be several times too narrow."]}, "run_times": {"relaxation_and_ground_state": ["The learned potential PET-OMat, first guess at the structure, which DFT may not use (50 atoms): 17 s on 4 vCPUs (AMD EPYC).", "r²SCAN single point, 11 runs (spin-polarised): from 15 s (50 atoms, 6 k-points, light settings) to 65 s (50 atoms, 48 k-points) on 16 vCPUs (AMD EPYC), summing to 4.9 min.", "r²SCAN relaxation, 6 runs (spin-polarised): from 50 s (50 atoms, 8 k-points, 7 steps) to 4.4 min (100 atoms, 16 k-points, 6 steps) on 16 vCPUs, summing to 14 min.", "r²SCAN single point with band energies, 3 runs (100 atoms, spin-polarised): from 2.0 min (4 k-points, bands at 12 k-points) to 4.7 min (16 k-points, bands at 21 k-points) on 16 vCPUs (AMD EPYC), summing to 11 min.", "r²SCAN+SOC single point with band energies (100 atoms, 4 k-points, bands at 12 k-points): 9.4 min on 16 vCPUs (AMD EPYC).", "Together these used 10 vCPU-hours."]}}